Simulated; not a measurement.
{"property": "the formation energy and dipole of a step, from a vicinal face", "crystal": "Al₃Sc, in the L1₂ structure", "terrace": "(111)", "step": "the B step (close-packed, with a triangular microfacet)", "vicinal_face": "(332)", "PBEsol_sizes_ang": {"terraces' width": 13.3, "step's period": 5.76, "step's height": 2.35}, "series": ["The B step (close-packed, with a triangular microfacet) on Al₃Sc(111), by the terraces' width", "The B step (close-packed, with a triangular microfacet) between (111) terraces, on the (332) faces of L1₂ crystals, by the crystal"], "method": "Plane-wave PAW DFT in VASP 6.6.1, in r²SCAN+rVV10, PBEsol, RPBE and LDA, with the datasets Al and Sc_sv (made for PBE), a cutoff of 400 eV and 0.3 eV of first-order Methfessel–Paxton smearing, from which the energies are extrapolated to none. In rVV10, b is 11.95. PBEsol relaxed the atoms, keeping their symmetry, until no force passed 0.010 eV/Å, with rough real-space projectors and 32 k-points in the whole zone. Each method's energy is a single point on that structure, stretched to the method's own bulk lattice, on 56 k-points in PBEsol and as dense a mesh in the others. Each slab's energy includes a small correction for the truncation of its Ewald sum. The runs have no spin. There is no spin–orbit, zero-point or thermal term. No reconstruction was tried, though some real faces and edges have one.", "definitions": "A vicinal face is a regular staircase of terraces and steps, each one layer high. The step's energy is the face's energy less that of its terraces, for each period or length of step, so it includes the steps' interaction at this spacing. The terraces' part is read from a straight line through the energies of relaxed flat slabs of 3 to 11 layers, whose single points have 400 k-points, at as many Al atoms for the area projected on the terrace. That fit, and the mean that gives the terrace's work function, weight the thicker slabs more. The edge can end at different rows of atoms, and 2 such endings are given, from the lowest in PBEsol up. No edge with partly filled rows or swapped atoms was tried. An edge with more or less Sc has an energy that depends on the chemical potentials. It's given midway between the limits that the pure elements set at 0 K, and at each limit, though other compounds may narrow that range. The dipole is the fall in the work function from the flat terrace's, times the face's area for each period of step and the vacuum's permittivity, and is positive with its positive end outward. Each slab was cut from the bulk crystal with a centre of inversion, so that its two faces are alike, and no atom is held. Lengths are in Å, and atoms are listed from the outermost in. Neighbours are those within 3.46 Å as cut. An atom's move and the mean change in its distances to them are from the slab as cut. Its d centre is the mean energy of its filled d states, relative to the Fermi level.", "known_errors": "This method missed our check against 13 measured step energies, some of which are free energies at high temperature. r²SCAN+rVV10's median error was 17% (PBEsol 11%, LDA 14%, RPBE 41%), within our mark of 20%, but only 61% of clearly different pairs came in the right order, where we asked for 80%. Its eight values on Cu, Ag, Pt and Pb were all within 20%, and two on TiN(100) within 31%. On Nb(110) it was five times the measured value, whose surface probably held oxygen. Its dipoles were 28% under the measured one on Cu(111), and 76% under on Pt(111). In PBEsol tests, steps' energies on Cu(111), Cu(100), Ru(0001), Mo(110) and Ir(111) stayed within ±1.5% in slabs 16 to 24 Å thick. Al's were up to 17% higher at 18 Å than at 24 Å with a denser k-mesh and wider smearing, and their dipoles were up to 3.5 times as large, or of the other sign. From 24 to 36 Å, four of Al's then stayed within ±3%, though their dipoles still moved by 10 to 28%. One on Ir(110) varied by ±9% from 18 to 30 Å, one on Pb(100) by ±10% from 18 to 24 Å, and one on Pb(111) by ±13% from 18 to 36 Å. On wide terraces of Cu and Ag, a k-mesh 1.7 times as dense each way moved them by 1 to 3%. Relaxing in each method moved those on Cu, Ru, Mo and TiN(100) by at most 0.5%. None of 13 steps found a lower structure when shaken in a cell twice as long.", "endings": [{"ending": "the first, in which the atom with fewest neighbours is Al, with 7, and each period has 0.33 fewer Sc atoms than the crystal and its terraces would have", "step_energy_meV_per_period": {"r²SCAN+rVV10": 637, "PBEsol": 612, "RPBE": 565, "LDA": 576}, "step_energy_meV_per_ang": {"r²SCAN+rVV10": 110.3, "PBEsol": 106.3, "RPBE": 96.6, "LDA": 100.8}, "agreement": "The methods agree on its sign, and their range is 12% of their mean.", "step_energy_at_the_Al-rich_limit_meV_per_period": {"r²SCAN+rVV10": 311, "PBEsol": 299, "RPBE": 276, "LDA": 244}, "step_energy_at_the_Sc-rich_limit_meV_per_period": {"r²SCAN+rVV10": 962, "PBEsol": 926, "RPBE": 855, "LDA": 908}, "changes_in_PBEsol's_energy_per_period_in_numerical_checks": {"a slab about 13 Å thick in place of 18": "+16 meV (3%)", "a k-mesh about 1.25 times as coarse each way": "-1 meV (0%)", "the two flat slabs of the nearest thicknesses in place of the line through all": "+12 meV (2%)"}, "trial_with_spin": "In r²SCAN+rVV10, on the relaxation's k-mesh and begun with 1 μB on each transition-metal atom, the thinner slab kept no moment over 0.05 μB.", "vicinal_face's_surface_energy_J_per_m2": {"r²SCAN+rVV10": 1.638, "PBEsol": 1.531, "RPBE": 1.233, "LDA": 1.594}, "vicinal_face's_work_function_eV": {"r²SCAN+rVV10": 4.29, "PBEsol": 4.23, "RPBE": 4.08, "LDA": 4.36}, "step_dipole_debye_per_period": {"r²SCAN+rVV10": 0.322, "PBEsol": 0.288, "RPBE": 0.252, "LDA": 0.298}, "change_in_PBEsol's_dipole_on_the_thinner_slab": "-0.001 debye (0%)", "in_PBEsol": {"missing_neighbours_per_period_beyond_the_terraces'": 4.0, "fall_in_the_step's_energy_by_relaxation_meV_per_period": 136, "slab": {"face": "(332)", "atoms": {"Al": 62, "Sc": 20}, "thickness_in_the_terrace's_layers": 7.7, "cell_ang": [[5.761, 0.0, 0.0], [0.0, 13.511, 0.0], [0.0, 0.0, 29.4]], "upper_face's_atoms_that_lack_neighbours": ["Al at 2.92 8.50 23.30; 7 neighbours; moved by +0.04 -0.10 -0.09; bonds -2.0%", "Al at -0.04 8.50 23.30; 7 neighbours; moved by -0.04 -0.10 -0.09; bonds -2.0%", "Al at 4.32 6.12 23.12; 9 neighbours; moved by +0.00 -0.02 +0.17; bonds +1.0%", "Sc at 1.44 6.13 22.90; 9 neighbours; moved by +0.00 -0.01 -0.05; bonds -0.8%; d centre -1.44 eV", "Al at 0.01 3.64 22.67; 9 neighbours; moved by +0.01 -0.04 +0.16; bonds +1.2%", "Al at 2.87 3.64 22.67; 9 neighbours; moved by -0.01 -0.04 +0.16; bonds +1.2%", "Al at 1.44 1.22 22.27; 9 neighbours; moved by +0.00 -0.01 +0.19; bonds +1.1%", "Sc at 4.32 1.25 22.06; 9 neighbours; moved by +0.00 +0.02 -0.02; bonds -0.8%; d centre -1.32 eV", "Al at 2.89 12.29 21.80; 9 neighbours; moved by +0.01 +0.00 +0.16; bonds +1.0%", "Al at -0.01 12.29 21.80; 9 neighbours; moved by -0.01 +0.00 +0.16; bonds +1.0%", "Al at 4.32 9.91 21.40; 11 neighbours; moved by +0.00 +0.08 +0.19; bonds +0.4%", "Sc at 1.44 9.83 21.17; 11 neighbours; moved by +0.00 +0.01 -0.04; bonds +0.2%; d centre -1.59 eV"]}}}, {"ending": "the second, in which the atom with fewest neighbours is Sc, with 7, and each period has 0.33 more Sc atoms than the crystal and its terraces would have", "step_energy_meV_per_period": {"r²SCAN+rVV10": 600, "PBEsol": 615, "RPBE": 518, "LDA": 652}, "step_energy_meV_per_ang": {"r²SCAN+rVV10": 104.0, "PBEsol": 106.8, "RPBE": 88.6, "LDA": 114.2}, "agreement": "The methods agree on its sign, and their range is 22% of their mean.", "step_energy_at_the_Al-rich_limit_meV_per_period": {"r²SCAN+rVV10": 925, "PBEsol": 929, "RPBE": 808, "LDA": 984}, "step_energy_at_the_Sc-rich_limit_meV_per_period": {"r²SCAN+rVV10": 274, "PBEsol": 301, "RPBE": 229, "LDA": 320}, "changes_in_PBEsol's_energy_per_period_in_numerical_checks": {"a slab about 13 Å thick in place of 18": "+42 meV (7%)", "a k-mesh about 1.25 times as coarse each way": "+0 meV (0%)", "the two flat slabs of the nearest thicknesses in place of the line through all": "+13 meV (2%)"}, "trial_with_spin": "In r²SCAN+rVV10, on the relaxation's k-mesh and begun with 1 μB on each transition-metal atom, the thinner slab kept no moment over 0.05 μB.", "vicinal_face's_surface_energy_J_per_m2": {"r²SCAN+rVV10": 1.63, "PBEsol": 1.531, "RPBE": 1.223, "LDA": 1.61}, "vicinal_face's_work_function_eV": {"r²SCAN+rVV10": 4.19, "PBEsol": 4.11, "RPBE": 3.95, "LDA": 4.26}, "step_dipole_debye_per_period": {"r²SCAN+rVV10": 0.537, "PBEsol": 0.529, "RPBE": 0.536, "LDA": 0.495}, "change_in_PBEsol's_dipole_on_the_thinner_slab": "-0.006 debye (1%)", "in_PBEsol": {"missing_neighbours_per_period_beyond_the_terraces'": 4.0, "fall_in_the_step's_energy_by_relaxation_meV_per_period": 9, "slab": {"face": "(332)", "atoms": {"Al": 61, "Sc": 21}, "thickness_in_the_terrace's_layers": 7.6, "cell_ang": [[5.761, 0.0, 0.0], [0.0, 13.511, 0.0], [0.0, 0.0, 29.4]], "upper_face's_atoms_that_lack_neighbours": ["Al at 2.88 8.44 23.44; 7 neighbours; moved by +0.00 -0.16 +0.06; bonds -0.2%", "Sc at 0.00 8.60 23.39; 7 neighbours; moved by +0.00 +0.00 +0.00; bonds -0.6%; d centre -1.23 eV", "Al at 4.36 6.11 23.04; 9 neighbours; moved by +0.03 -0.03 +0.09; bonds +0.3%", "Al at 1.41 6.11 23.04; 9 neighbours; moved by -0.03 -0.03 +0.09; bonds +0.3%", "Al at 0.00 3.69 22.67; 9 neighbours; moved by +0.00 +0.00 +0.15; bonds +1.0%", "Sc at 2.88 3.70 22.47; 9 neighbours; moved by +0.00 +0.01 -0.05; bonds -0.6%; d centre -1.31 eV", "Al at 1.45 1.21 22.25; 9 neighbours; moved by +0.01 -0.02 +0.17; bonds +1.2%", "Al at 4.31 1.21 22.25; 9 neighbours; moved by -0.01 -0.02 +0.17; bonds +1.2%", "Al at 2.88 12.33 21.80; 9 neighbours; moved by +0.00 +0.04 +0.15; bonds +0.5%", "Sc at 0.00 12.27 21.67; 9 neighbours; moved by +0.00 -0.01 +0.02; bonds -0.2%; d centre -1.41 eV", "Al at 4.29 9.85 21.32; 11 neighbours; moved by -0.03 +0.02 +0.11; bonds +0.8%", "Al at 1.47 9.85 21.32; 11 neighbours; moved by +0.03 +0.02 +0.11; bonds +0.8%"]}}}], "terrace's_surface_energy_J_per_m2": {"r²SCAN+rVV10": 1.53, "PBEsol": 1.426, "RPBE": 1.137, "LDA": 1.496}, "terrace's_work_function_eV": {"r²SCAN+rVV10": 4.44, "PBEsol": 4.37, "RPBE": 4.2, "LDA": 4.51}, "crystal's_formation_energy_eV_per_formula_unit": {"r²SCAN+rVV10": -1.95, "PBEsol": -1.88, "RPBE": -1.74, "LDA": -1.99}, "bulk_lattices_ang": {"r²SCAN+rVV10": {"a": 4.08}, "PBEsol": {"a": 4.074}, "RPBE": {"a": 4.137}, "LDA": {"a": 4.038}}, "run_times": ["r²SCAN+rVV10 fit of a bulk lattice, in VASP, 3 runs (1 to 4 atoms): 104 to 1,347 s each on 16 vCPUs (AMD EPYC).", "PBEsol fit of a bulk lattice, in VASP, 3 runs (1 to 4 atoms): 15 to 608 s each on 16 vCPUs (AMD EPYC, Intel Xeon).", "RPBE fit of a bulk lattice, in VASP, 3 runs (1 to 4 atoms): 18 to 323 s each on 16 vCPUs (AMD EPYC, Intel Xeon).", "LDA fit of a bulk lattice, in VASP, 3 runs (1 to 4 atoms): 18 to 414 s each on 16 vCPUs (AMD EPYC, Intel Xeon).", "PBEsol relaxation of a slab, in VASP, 8 runs (32 to 82 atoms): 602 to 3,580 s each on 32 vCPUs (AMD EPYC).", "r²SCAN+rVV10 single point of a slab, in VASP, 8 runs (32 to 82 atoms): 573 to 6,610 s each on 32 vCPUs (AMD EPYC, Intel Xeon).", "PBEsol relaxation of a slab, in VASP, 5 runs (12 to 28 atoms): 111 to 849 s each on 16 vCPUs (AMD EPYC).", "r²SCAN+rVV10 single point of a slab, in VASP, 6 runs (12 to 28 atoms): 437 to 1,338 s each on 16 vCPUs (AMD EPYC, Intel Xeon).", "PBEsol single point of a slab, in VASP, 10 runs (32 to 82 atoms): 392 to 2,314 s each on 32 vCPUs (AMD EPYC, Intel Xeon).", "PBEsol single point of a slab, in VASP, 5 runs (12 to 28 atoms): 149 to 682 s each on 16 vCPUs (AMD EPYC, Intel Xeon).", "RPBE single point of a slab, in VASP, 6 runs (32 to 82 atoms): 352 to 2,109 s each on 32 vCPUs (AMD EPYC).", "RPBE single point of a slab, in VASP, 7 runs (12 to 28 atoms): 129 to 521 s each on 16 vCPUs (AMD EPYC, Intel Xeon).", "LDA single point of a slab, in VASP, 6 runs (32 to 82 atoms): 416 to 4,025 s each on 32 vCPUs (AMD EPYC, Intel Xeon).", "LDA single point of a slab, in VASP, 5 runs (12 to 28 atoms): 105 to 408 s each on 16 vCPUs (AMD EPYC)."]}